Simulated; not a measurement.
{"title": "H(g) + Cl* → HCl(g), at a surface Si atom on otherwise H-covered 4H-SiC(0001)", "sort": "abstraction by a radical", "process": "epitaxy on 4H-SiC from the vapour, or its doping, pretreatment or contamination", "equation": "H(g) + Cl* → HCl(g)", "surface": "H-covered 4H-SiC(0001): the face that ends in Si. Each dangling bond bears H, except at the reacting site. The site is two neighbouring top atoms (Si and Si), of which the first bears Cl and the second H. The step takes place at the first of those two atoms. In the equation, * marks a group on the surface.", "molecules": ["atomic hydrogen"], "series": [{"series": "abstraction by a radical, as the reaction changes (crystal: 4H-SiC; face: (0001); cover of the other sites: H; other atom's group: H; at a surface Si atom)", "what_changes": "the reaction", "here": "H(g) + Cl* → HCl(g)"}, {"series": "abstraction by a radical, as the face changes (reaction: H(g) + Cl* → HCl(g); crystal: 4H-SiC; cover of the other sites: H; other atom's group: H)", "what_changes": "the face", "here": "(0001), at a surface Si atom"}], "method": {"slab": "The slab has 8 atomic layers, and was built at the bulk's r²SCAN+rVV10 lattice constants. Its lowest two layers are held, as is the underside's ending of H. The top's reconstruction and cover were chosen, and weren't tested against others. For this record DFT relaxed all but the 36 held atoms of the slab's 120 (Si₄₈C₄₈H₂₃Cl), in a periodic cell of 10.65 by 10.65 Å at 120° (0.98 nm²) that is 27.5 Å high.", "dft": "Plane-wave PAW DFT in our DFT code, with a cutoff of 510 eV (around which the plane waves fade out), a 2×2 mesh of k-points shifted from Γ by 0.5 and 0.5 of a step, Gaussian smearing of 0.02 eV and a dipole correction. Each gas is one molecule in a box, at the same cutoff. Structures were converged on r²SCAN+rVV10's own forces, to 0.03 eV/Å unless a doubt says otherwise, by our optimiser, in which a learned potential only chooses the next point. Each energy is then a single point with a search for lower electronic states, magnetic ones included. The values in HSE06-D3(BJ), rev-vdW-DF2, RPBE and ωB97M-V are such single points on r²SCAN+rVV10's structures, and not those methods' own minima or saddles. RPBE has no dispersion term, so can put a state that dispersion binds, as it does a large adsorbed molecule, far too high.", "search": "Paths were searched with the potential PET-MAD (PET-MAD-S 1.6, learned from r²SCAN without spin), with D3(BJ) added. From 1 choice of reacting atoms it relaxed 100 poses with the bonds half made, tried to climb from 6 of them to saddles, and drove the bonds from 10 other starts, and found 5 paths, repeats included. One of the lowest paths was then tried in DFT. Each saddle has a negative curvature in DFT, and was followed down on both sides. A lower path, or another reaction altogether, may exist. Any barrier between the gas and the path's start wasn't searched for in DFT.", "clusters": "A value “on a cluster” is the slab's in ωB97M-V, plus the named method's less ωB97M-V's on C3H10ClSi, which is cut from each structure around the reacting atoms, with H on its 9 cut bonds. A gas is its own cluster. Those runs are our DFT code's, all-electron and scalar-relativistic, with the functionals in x2c-TZVPPall with added diffuse functions, and with no counterpoise correction. CCSD(T) is on restricted Hartree–Fock orbitals, with a frozen core and frozen natural orbitals, in x2c-TZVPPall, and MP2 adds the step to x2c-QZVPPall with diffuse functions, without extrapolating. Whatever the cluster leaves out, such as most of a molecule's binding by dispersion, stays the hybrid's. As a test of the cut, the change from r²SCAN+rVV10 to ωB97M-V in the barrier differs by 0.03 eV between cluster and slab, or 5% of that value.", "zero_point_terms": "They are harmonic, from the vibrations of 6 atoms at and around the reacting bonds, with all the others held. Each is for r²SCAN+rVV10's own states, and needn't suit a method whose value is between others."}, "known_errors": ["This sort of step missed our check against measurements. Against 3 measured activation energies for an H atom to take hydrogen from silicon or diamond, with zero-point terms added and the lowest of our mechanisms for each, r²SCAN+rVV10 was off by 0.15 eV on average (131% of their mean size), and too low in each. Most of that error is diamond's, as silicon has almost no barrier.", "In 94 random steps of this kind, a second search with two to four times the tries found a path more than 0.1 eV lower, or one with no barrier, in 6, where barriers averaged 1.0 eV. Six slower ones hadn't ended, and neither search can find a mechanism that wasn't among its routes.", "On our structures, mostly of non-metals, VASP's single points repeated 133 of r²SCAN+rVV10's barriers to 0.008 eV on average (1% of their mean size), and 159 reaction energies to 0.012 eV (1%). A finer k-mesh moved such values by under 0.01 eV on average (under 1%), and by 0.17 eV at most.", "Energies are electronic ones, extrapolated to no smearing, with no zero-point, thermal or entropy terms and no spin–orbit coupling. They hold for this slab and coverage, and the slab's size wasn't varied for this case."], "reacting_bonds": {"site_and_mechanism": "the radical bonds to the Cl atom", "bonds_to_form": ["H121–Cl120"], "bonds_to_break": ["Si5–Cl120"]}, "outcome": "One saddle was found on the path.", "values": [{"quantity": "barrier", "definition": "The energy of the saddle less that of intermediate 1.", "eV": {"r²SCAN+rVV10": 0.48, "CCSD(T) on a cluster": 0.84, "HSE06-D3(BJ)": 0.61, "rev-vdW-DF2": 0.32, "RPBE": 0.38, "ωB97M-V": 0.82}, "agreement": "The slab's 4 methods with dispersion span 0.50 eV, or 104% of r²SCAN+rVV10's value.", "zero_point_term_to_add_eV": {"r²SCAN+rVV10": 0.04}}, {"quantity": "saddle's energy from the gas", "definition": "The energy of the saddle less that of the reactants apart. It's negative where the saddle lies below the gas's level.", "eV": {"r²SCAN+rVV10": 0.46, "CCSD(T) on a cluster": 0.83, "HSE06-D3(BJ)": 0.6, "rev-vdW-DF2": 0.28, "RPBE": 0.41, "ωB97M-V": 0.85}, "agreement": "The slab's 4 methods with dispersion agree on the sign, and span 0.57 eV, or 124% of r²SCAN+rVV10's value. RPBE, without dispersion, has the same sign as r²SCAN+rVV10.", "zero_point_term_to_add_eV": {"r²SCAN+rVV10": 0.05}}, {"quantity": "reverse barrier", "definition": "The energy of the saddle less that of the path's end.", "eV": {"r²SCAN+rVV10": 0.33, "CCSD(T) on a cluster": 0.6, "HSE06-D3(BJ)": 0.37, "rev-vdW-DF2": 0.32, "RPBE": 0.58, "ωB97M-V": 0.51}, "agreement": "The slab's 4 methods with dispersion span 0.19 eV, or 58% of r²SCAN+rVV10's value.", "zero_point_term_to_add_eV": {"r²SCAN+rVV10": -0.1}}, {"quantity": "adsorption energy", "definition": "The energy of intermediate 1 less that of the reactants apart. It's negative where the gas binds, before it reacts. Only places near the reacting sites were searched.", "eV": {"r²SCAN+rVV10": -0.02, "CCSD(T) on a cluster": -0.01, "HSE06-D3(BJ)": -0.01, "rev-vdW-DF2": -0.03, "RPBE": 0.03, "ωB97M-V": 0.03}, "agreement": "The slab's 4 methods with dispersion lie on both sides of zero, and span 0.06 eV.", "zero_point_term_to_add_eV": {"r²SCAN+rVV10": 0.01}}, {"quantity": "reaction energy", "definition": "The energy of the products apart less that of the reactants apart. It's negative where the step releases energy. The surface after was relaxed from this path's end, and may not be in its lowest form.", "eV": {"r²SCAN+rVV10": 0.26, "CCSD(T) on a cluster": 0.37, "HSE06-D3(BJ)": 0.41, "rev-vdW-DF2": 0.1, "RPBE": -0.22, "ωB97M-V": 0.48}, "agreement": "The slab's 4 methods with dispersion agree on the sign, and span 0.38 eV, or 146% of r²SCAN+rVV10's value. RPBE, without dispersion, has the opposite sign to r²SCAN+rVV10.", "zero_point_term_to_add_eV": {"r²SCAN+rVV10": 0.13}}, {"quantity": "reaction energy before anything leaves", "definition": "The energy of the path's end less that of the reactants apart.", "eV": {"r²SCAN+rVV10": 0.13, "CCSD(T) on a cluster": 0.23, "HSE06-D3(BJ)": 0.23, "rev-vdW-DF2": -0.04, "RPBE": -0.17, "ωB97M-V": 0.34}, "agreement": "The slab's 4 methods with dispersion disagree on the sign, and span 0.38 eV, or 292% of r²SCAN+rVV10's value. RPBE, without dispersion, has the opposite sign to r²SCAN+rVV10.", "zero_point_term_to_add_eV": {"r²SCAN+rVV10": 0.15}}, {"quantity": "desorption energy of what leaves", "definition": "The energy of the products apart less that of the path's end. It includes the surface's relaxation afterwards, and no barrier to it was searched for.", "eV": {"r²SCAN+rVV10": 0.13, "CCSD(T) on a cluster": 0.14, "HSE06-D3(BJ)": 0.17, "rev-vdW-DF2": 0.14, "RPBE": -0.05, "ωB97M-V": 0.14}, "agreement": "The slab's 4 methods with dispersion agree on the sign, and span 0.04 eV, or 31% of r²SCAN+rVV10's value. RPBE, without dispersion, has the opposite sign to r²SCAN+rVV10.", "zero_point_term_to_add_eV": {"r²SCAN+rVV10": -0.02}}], "rate_constants": {"about": "log₁₀ of rates in s⁻¹ over one saddle at one site, by harmonic transition-state theory. Each takes its method's energies, and r²SCAN+rVV10's quantum vibrations of the atoms that the zero-point terms cover, with those under 50 cm⁻¹ raised to that. The spread is that of the methods with dispersion. It isn't the whole error, since tunnelling, other paths, anharmonic motion and the other atoms' entropy are left out. None is given where a barrier is too low for the theory, or from a molecule that the method binds by under 3kT. They haven't been checked against measurements, and aren't rates of growth or etching.", "tables": [{"of": "From the gas over the saddle. It's for a free site and an ideal gas at 1 Torr, and holds while adsorbed molecules mostly desorb again. None is given where they would mostly fill the site.", "rates": [{"celsius": 1100, "log10_per_second": {"r²SCAN+rVV10": 3.9, "CCSD(T) on a cluster": 2.5, "HSE06-D3(BJ)": 3.4, "rev-vdW-DF2": 4.5, "RPBE": 4.1, "ωB97M-V": 2.5}, "spread_in_decades": 2.0}, {"celsius": 1350, "log10_per_second": {"r²SCAN+rVV10": 4.2, "CCSD(T) on a cluster": 3.0, "HSE06-D3(BJ)": 3.7, "rev-vdW-DF2": 4.7, "RPBE": 4.4, "ωB97M-V": 3.0}, "spread_in_decades": 1.7}, {"celsius": 1600, "log10_per_second": {"r²SCAN+rVV10": 4.4, "CCSD(T) on a cluster": 3.4, "HSE06-D3(BJ)": 4.0, "rev-vdW-DF2": 4.9, "RPBE": 4.6, "ωB97M-V": 3.4}, "spread_in_decades": 1.5}]}]}, "notes": ["Where two minima follow each other on the path, the saddle between them wasn't located. They can differ in conformation or in bonding."], "states": {"about": "All of these are r²SCAN+rVV10's, unless a key names another method. An atom's number is its place in the cell, and a bonded neighbour is any atom within about 1.3 times the sum of the covalent radii, which at a saddle can be a mere contact. Energies count from the surface before the step, with any arriving gas far away. An imaginary wavenumber is from DFT's curvature along a direction that the optimiser's model gave, so its size is a lower limit. Stiff vibrations are the harmonic ones above 1300 cm⁻¹, of the atoms around the reacting bonds alone. Atoms' moments are Hirshfeld's. A slab's gap and edges are those of the whole thin slab at its k-points, surface states and underside included, so they aren't the material's own. Those points omit Γ, so they can overstate even the slab's gap, and serve only to compare states. Where a molecule has no bound empty level, its LUMO is a state of its box. The dipole is the whole cell's, and is positive where its positive end is on top.", "in_order": [{"state": "the surface before the step", "is": "a minimum", "lengths_Å": {"Si5–Cl120": 2.07}, "bonded_neighbours_Å": {"Si5": "C18 1.87, C19 1.87, C15 1.87, Cl120 2.07", "Cl120": "Si5 2.07"}, "bader_charges_e": {"Si5": 2.92, "Cl120": -0.78}, "gap_eV": {"r²SCAN+rVV10": 3.15, "HSE06-D3(BJ)": 3.75}, "band_edges_from_the_vacuum_eV": {"r²SCAN+rVV10": {"highest_filled": -6.33, "lowest_empty": -3.18}, "HSE06-D3(BJ)": {"highest_filled": -6.72, "lowest_empty": -2.96}}, "dipole_e_Å": -1.07}, {"state": "the arriving gas", "is": "an atom of H", "bonded_neighbours_Å": {"H121": "none"}, "bader_charges_e": {"H121": 0.0}, "moments_muB": {"molecule": 1.0, "H121": 1.0}}, {"state": "the path's start", "is": "a minimum", "energy_eV": -0.01, "lengths_Å": {"H121–Cl120": 4.04, "Si5–Cl120": 2.07}}, {"state": "intermediate 1", "is": "a minimum", "energy_eV": -0.02, "lengths_Å": {"H121–Cl120": 2.89, "Si5–Cl120": 2.07}, "bonded_neighbours_Å": {"Si5": "C18 1.87, C15 1.87, C19 1.87, Cl120 2.07", "Cl120": "Si5 2.07", "H121": "none"}, "bader_charges_e": {"Si5": 2.92, "Cl120": -0.79, "H121": 0.0}, "moments_muB": {"cell": 1.0, "H121": 0.95}, "gap_eV": {"r²SCAN+rVV10": 3.15, "HSE06-D3(BJ)": 3.75}, "dipole_e_Å": -1.08}, {"state": "the saddle", "is": "a saddle", "energy_eV": 0.46, "lengths_Å": {"H121–Cl120": 1.51, "Si5–Cl120": 2.38}, "angles_deg": {"Si5–Cl120–H121": 179}, "imaginary_wavenumber_per_cm": 326, "bonded_neighbours_Å": {"Si5": "C15 1.87, C19 1.87, C18 1.87, Cl120 2.38", "Cl120": "H121 1.51, Si5 2.38", "H121": "Cl120 1.51"}, "bader_charges_e": {"Si5": 2.54, "Cl120": -0.51, "H121": 0.1}, "moments_muB": {"cell": 1.0, "H121": 0.37, "Si5": 0.25, "Cl120": 0.18}, "gap_eV": {"r²SCAN+rVV10": 1.6, "HSE06-D3(BJ)": 1.95}, "dipole_e_Å": -1.06}, {"state": "the path's end", "is": "a minimum", "energy_eV": 0.13, "lengths_Å": {"H121–Cl120": 1.28, "Si5–Cl120": 3.55}, "stiff_vibrations_per_cm": [2906], "bonded_neighbours_Å": {"Si5": "C19 1.88, C15 1.88, C18 1.88", "Cl120": "H121 1.28", "H121": "Cl120 1.28"}, "bader_charges_e": {"Si5": 2.19, "Cl120": -0.31, "H121": 0.28}, "moments_muB": {"cell": 1.0, "Si5": 0.55}, "gap_eV": {"r²SCAN+rVV10": 1.71, "HSE06-D3(BJ)": 2.13}, "dipole_e_Å": -0.77}, {"state": "the surface after the step", "is": "a minimum", "bonded_neighbours_Å": {"Si5": "C15 1.88, C19 1.88, C18 1.88"}, "bader_charges_e": {"Si5": 2.16}, "moments_muB": {"cell": 1.0, "Si5": 0.59}, "gap_eV": {"r²SCAN+rVV10": 1.75, "HSE06-D3(BJ)": 2.18}, "band_edges_from_the_vacuum_eV": {"r²SCAN+rVV10": {"highest_filled": -5.32, "lowest_empty": -3.57}, "HSE06-D3(BJ)": {"highest_filled": -5.56, "lowest_empty": -3.38}}, "dipole_e_Å": -1.0}, {"state": "the leaving gas", "is": "a molecule of HCl", "lengths_Å": {"H121–Cl120": 1.28}, "stiff_vibrations_per_cm": [2973], "bonded_neighbours_Å": {"Cl120": "H121 1.28", "H121": "Cl120 1.28"}, "bader_charges_e": {"Cl120": -0.29, "H121": 0.29}, "homo_lumo_gap_eV": {"r²SCAN+rVV10": 7.77, "HSE06-D3(BJ)": 8.29}}]}, "structures": {"about": "Positions in Å of the reacting groups and the atoms that hold them, with the vacuum along +z. The slab is periodic in its plane, so two bonded atoms may be printed a cell apart. The minima and saddles are r²SCAN+rVV10's.", "the path's start": "Si5 1.78 3.07 15.23; C15 0.89 1.54 14.64; C18 3.55 3.07 14.64; C19 0.89 4.61 14.64; Cl120 1.77 3.07 17.30; H121 1.76 3.06 21.34", "the saddle": "Si5 1.77 3.07 15.20; C15 0.88 1.53 14.63; C18 3.56 3.07 14.63; C19 0.88 4.62 14.63; Cl120 1.79 3.08 17.58; H121 1.81 3.07 19.08", "the path's end": "Si5 1.78 3.08 15.21; C15 0.88 1.53 14.62; C18 3.56 3.07 14.62; C19 0.88 4.62 14.62; Cl120 1.74 3.07 18.76; H121 1.69 3.04 20.04"}, "run_times": ["relaxations with the learned potential PET-MAD and D3(BJ) (120 atoms): 20 s on 8 vCPUs (Intel Xeon).", "search for the step's paths with the learned potential PET-MAD and D3(BJ) (121 atoms): 1,802 s on 16 vCPUs (Intel Xeon).", "r²SCAN+rVV10 relaxation in our DFT code, with the learned potential PET-MAD choosing the steps, 4 runs (119 to 121 atoms): 48 to 405 s each on 16 vCPUs (AMD EPYC, Intel Xeon).", "r²SCAN+rVV10 single point in our DFT code, with a search for lower electronic states, 8 runs (119 to 121 atoms): 72 to 416 s each on 16 vCPUs (AMD EPYC, Intel Xeon).", "r²SCAN+rVV10 relaxation of a molecule in our DFT code, with the learned potential PET-MAD choosing the steps, 2 runs (1 to 2 atoms): 18 to 35 s each on 8 vCPUs (AMD EPYC).", "r²SCAN+rVV10 single point of a molecule in our DFT code, with a search for lower electronic states, 2 runs (1 to 2 atoms): 14 to 34 s each on 8 vCPUs (AMD EPYC).", "r²SCAN+rVV10 search for saddles and their ends in our DFT code, with the learned potential PET-MAD choosing the steps (121 atoms): 2,036 s on 16 vCPUs (AMD EPYC).", "rev-vdW-DF2 single point of a molecule in our DFT code, with a search for lower electronic states, 2 runs (1 to 2 atoms): 10 s each on 8 vCPUs (AMD EPYC).", "RPBE single point of a molecule in our DFT code, with a search for lower electronic states, 2 runs (1 to 2 atoms): 7 to 12 s each on 8 vCPUs (AMD EPYC, Intel Xeon).", "HSE06-D3(BJ) single point of a molecule in our DFT code, with a search for lower electronic states, 2 runs (1 to 2 atoms): 8 to 11 s each on 8 vCPUs (AMD EPYC).", "ωB97M-V single point of a molecule in our DFT code, with a search for lower electronic states, 2 runs (1 to 2 atoms): 18 to 61 s each on 8 vCPUs (AMD EPYC, Intel Xeon).", "rev-vdW-DF2 single point in our DFT code, with a search for lower electronic states (120 atoms): 70 s on 16 vCPUs (AMD EPYC).", "RPBE single point in our DFT code, with a search for lower electronic states (120 atoms): 40 s on 16 vCPUs (AMD EPYC).", "HSE06-D3(BJ) single point in our DFT code, with a search for lower electronic states (120 atoms): 16 s on one H200.", "ωB97M-V single point in our DFT code, with a search for lower electronic states (120 atoms): 40 s on one H200.", "rev-vdW-DF2 single points on 4 structures in our DFT code, with a search for lower electronic states (121 atoms): 408 s on 16 vCPUs (Intel Xeon 6975P-C).", "RPBE single points on 4 structures in our DFT code, with a search for lower electronic states (121 atoms): 218 s on 16 vCPUs (AMD EPYC).", "HSE06-D3(BJ) single points on 4 structures in our DFT code, with a search for lower electronic states (121 atoms): 3,067 s on 16 vCPUs (Intel Xeon Platinum 8488C).", "ωB97M-V single points on 4 structures in our DFT code, with a search for lower electronic states (121 atoms): 1,065 s on one H100.", "r²SCAN+rVV10 force constants by finite differences in our DFT code, 5 runs (119 to 121 atoms): 249 to 3,054 s each on 16 vCPUs (AMD EPYC, Intel Xeon, Intel Xeon 6975P-C).", "r²SCAN+rVV10 force constants by finite differences in our DFT code, 2 runs (1 to 2 atoms): 24 to 47 s each on 8 vCPUs (AMD EPYC, Intel Xeon).", "single points of a molecule or a capped cluster in HSE06-D3(BJ), ωB97M-V, r²SCAN+rVV10, in a triple-zeta basis, in our DFT code, 7 runs (1 to 15 atoms): 3 to 23 s each on 8 vCPUs (AMD EPYC, Intel Xeon).", "CCSD(T) of a molecule or a capped cluster in a triple-zeta basis, with MP2 in a quadruple-zeta one, in our DFT code, 7 runs (1 to 15 atoms): 2 to 291 s each on 8 vCPUs (AMD EPYC, Intel Xeon)."]}